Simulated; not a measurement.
{"formula": "C22H13F", "space_group": "P2_1", "property": "orbital make-up of the electronic states", "method": {"name": "r²SCAN+rVV10, with Löwdin's projections of the states", "program": "our DFT code", "known_error": "In our tests on 61 crystals, our DFT code and VASP agreed within 0.05 eV on a centre and 1 point on a share nine times in ten, but another choice of orbitals often changes a share by 10 to 60% of itself, and typically moves a centre by 0.1 eV, or by 0.3 for an early metal's d and 0.7 for a metal's p."}, "notes": ["Our DFT code projects the states on free atoms' orbitals, made orthogonal by Löwdin's method, and our own script averages over energy, so counts and shares are approximate.", "A shell's centre is the mean energy of the middle 80% of its filled states, over all its element's atoms, and its marks are the means around their 10% and 90% points. Its count includes its share of the bonds, so a formally empty shell has one too.", "Energies are from the valence-band top, and states are counted down to −12 eV. A shell may have gaps between its marks, so its centre is a mean and needn't be a level. Weight in a distant band can pull a mark far out, and the centre too.", "The shares of the highest filled and the lowest empty state are means over any states that are degenerate with them. Those within 0.3 eV can differ, since a flatter band nearby can outweigh that state.", "The rest of the states lies in shells that aren't named, such as most elements' outer s, or in no orbital, as between the atoms.", "The remaining notes are on the crystal's structure and ground state.", "In a crystal of molecules, the gap in r²SCAN+rVV10 was typically 35 to 45% narrower than by G₀W₀ in our tests."], "caution": "Some of these results are doubtful; see the notes after them.", "structure": {"cell": {"a": 9.095, "b": 5.188, "c": 14.577, "beta": 104.55}, "sites": [["C", "2a", 0.0379, 0, 0.368], ["C", "2a", 0.0543, 0.6277, 0.2636], ["C", "2a", 0.065, 0.2617, 0.1575], ["C", "2a", 0.0831, 0.8145, 0.8975], ["C", "2a", 0.1006, 0.1594, 0.7836], ["C", "2a", 0.1091, 0.1779, 0.4379], ["C", "2a", 0.1261, 0.8009, 0.3407], ["C", "2a", 0.1248, 0.5101, 0.6726], ["C", "2a", 0.1307, 0.4226, 0.2296], ["C", "2a", 0.1463, 0.6738, 0.9809], ["C", "2a", 0.1636, 0.0263, 0.8716], ["C", "2a", 0.1939, 0.3275, 0.7423], ["C", "2a", 0.2179, 0.6887, 0.6413], ["C", "2a", 0.2621, 0.1647, 0.4812], ["C", "2a", 0.2799, 0.7509, 0.0422], ["C", "2a", 0.2824, 0.7917, 0.387], ["C", "2a", 0.2957, 0.1085, 0.9392], ["C", "2a", 0.349, 0.9699, 0.455], ["C", "2a", 0.3518, 0.9766, 0.0225], ["C", "2a", 0.3536, 0.305, 0.7653], ["C", "2a", 0.374, 0.6779, 0.672], ["C", "2a", 0.4426, 0.4774, 0.7315], ["H", "2a", 0.0434, 0.3304, 0.459], ["H", "2a", 0.0847, 0.5079, 0.9969], ["H", "2a", 0.1304, 0.104, 0.139], ["H", "2a", 0.1681, 0.8361, 0.5906], ["H", "2a", 0.3124, 0.3038, 0.5355], ["H", "2a", 0.3263, 0.642, 0.1065], ["H", "2a", 0.3534, 0.6448, 0.3687], ["H", "2a", 0.3501, 0.2864, 0.9279], ["H", "2a", 0.4068, 0.1446, 0.8083], ["H", "2a", 0.4505, 0.0516, 0.0736], ["H", "2a", 0.4428, 0.8183, 0.6469], ["H", "2a", 0.4698, 0.9575, 0.4878], ["H", "2a", 0.4349, 0.9564, 0.25], ["F", "2a", 0.2783, 0.3729, 0.2718]], "relaxed_in": "r²SCAN+rVV10", "starting_structure": "a measured one from the Crystallography Open Database"}, "values": {"filled_shells": {"C 2p": {"electrons_per_atom": 2.8, "centre_eV": -5.03, "lower_mark_eV": -9.8, "upper_mark_eV": -1.3}, "H 1s": {"electrons_per_atom": 0.7, "centre_eV": -6.08, "lower_mark_eV": -10.1, "upper_mark_eV": -3.3}, "F 2p": {"electrons_per_atom": 5.2, "centre_eV": -6.44, "lower_mark_eV": -9.7, "upper_mark_eV": -3.5}}, "shares_within_0.3_eV_of_the_valence_band_top_percent": {"C 2p": 98, "F 2p": 1, "the rest": 1}, "shares_within_0.3_eV_of_the_conduction_band_bottom_percent": {"C 2p": 96, "the rest": 4}, "shares_of_the_highest_filled_state_percent": {"C 2p": 98, "F 2p": 1, "the rest": 1}, "shares_of_the_lowest_empty_state_percent": {"C 2p": 95, "H 1s": 1, "the rest": 4}}, "ground_state": {"method": "r²SCAN+rVV10", "program": "our DFT code", "energy_above_hull_meV_per_atom": 170, "magnetic_order": "none"}, "notes_on_the_results": {"notes": ["What a shell has below the lowest energy that is counted, as in the 2s bands of N, O and F, is left out, so its count can be short. That limit may run through a band here, so the marks and centres of H 1s may depend on it.", "The remaining notes are on the crystal's structure and ground state.", "Its volume ends 6% smaller than in the measured structure from which it began. The calculation leaves out thermal and zero-point expansion."]}, "run_times": {"this_property": ["Our DFT code, r²SCAN+rVV10 single point with density of states (72 atoms, 45 k-points, 308-point k-mesh for the density of states): 3.3 min on 16 vCPUs (AMD EPYC)."]}}